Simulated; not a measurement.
{"formula": "NbFe2", "space_group": "P6_3/mmc", "property": "vacancy", "of": {"defect": "Nb vacancy", "charge": 0}, "method": {"name": "r²SCAN supercell, relaxed in a fixed cell", "program": "dft", "known_error": "In 25 pure metals the vacancy's energy was 0.3 eV from the measured one on average and up to 1.1 eV off; no alloy or metallic compound was checked, and of magnetic compounds only two oxides, whose O vacancies were 0.3 and 0.9 eV too high."}, "notes": ["It is in a ferromagnetic supercell of 48 atoms that repeats every 9.3 Å.", "In the compound the chemical potential of Nb is at most its element's, and wherever it is lower, the vacancy costs less by as much.", "The remaining notes are on the crystal's structure and ground state.", "r²SCAN puts the magnetic metals Cr, Fe and Co too low in energy beside many of their compounds, so one that has been made can seem unstable, most of all where that element is among its competing phases.", "r²SCAN can give a metal moments that are too large, or that the real one lacks, and can choose the wrong order."], "values": {"formation_energy_with_its_atom_put_in_its_element_eV": 3.28, "the_same_with_no_atom_moved_eV": 3.55, "element_as": "bcc Nb (space group Im-3m)", "change_of_net_moment_muB": -3.9}, "structure": {"cell": {"a": 4.889, "c": 7.955}, "sites": [["Nb", "4f", "1/3", "2/3", 0.0569], ["Fe", "2a", 0, 0, 0], ["Fe", "6h", 0.8311, 0.6622, 0.25]], "relaxed_in": "r²SCAN", "starting_structure": "a calculated one from the Materials Project"}, "ground_state": {"method": "r²SCAN", "program": "dft", "energy_above_hull_meV_per_atom": 3, "magnetic_order": "ferromagnetic"}, "notes_on_the_results": {"notes": ["Relaxing moves the nearest atoms: 12 Fe by 0.01 Å inwards; 4 Nb by 0.16 Å inwards on average.", "A learned potential (PET-OMat) gave DFT its first guess, and found no other low minimum by pushing the atoms around this vacancy."]}, "run_times": {"this_property": ["The learned potential PET-OMat, relaxations of a supercell with a vacancy (47 atoms, 1 defect position): 34 s on 16 vCPUs (AMD EPYC).", "r²SCAN relaxation in a fixed cell, 2 runs (3×3×3 k-mesh, spin-polarised, 4 steps): 86 s (48 atoms) and 94 s (47 atoms) on 16 vCPUs (AMD EPYC).", "r²SCAN single point, 2 runs (12 atoms, spin-polarised): 15 s (108 k-points) and 74 s (864 k-points) on 4 vCPUs (Intel Xeon 6975P-C).", "r²SCAN single point, 2 runs (47 atoms, spin-polarised): 55 s (3×3×3 k-mesh) and 4.6 min (6×6×6 k-mesh) on 16 vCPUs (AMD EPYC).", "Together these used 2.5 vCPU-hours.", "Its runs, timed or not, include those on the perfect crystal, but not any shared ones behind its element's energy."]}}